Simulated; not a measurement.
{"material": "amorphous SiO₂/largely crystalline HfO₂ with an oxide layer of 75% Ta and 25% Sr", "family": "dipole layers between amorphous silica and largely crystalline hafnia", "design": {"dopant": "Ta", "codopant": "Sr", "share": 25}, "added_cations_1e14_per_cm2": {"Sr": 1.81, "Ta": 5.44}, "method": "Learned potentials made this structure. NEP89 quenched the two films, and PET-MAD relaxed them, and then, with every mass set to 25 u, melted the middle of the stack at 5000 K, held it at 3200 K for 4.5 ps, cooled it to 1400 K in 9 ps and then to 100 K, and relaxed it. r²SCAN at 500 eV (PAW, Γ point, dipole correction) then relaxed it for up to 12 steps, towards 0.12 eV/Å. Atoms tagged 0 stayed where the potentials put them, and those tagged 2 moved as one body. The undoped stacks' and crystalline oxides' values were calculated beforehand in the DFT code, with the same PAW files. A threshold shift is the vacuum step of a blank, which is the same stack with a layer of HfO₂, less this stack's.", "check_against_measurements": "This method missed its check: for six elements, differences between mean shifts were 0.32 V off, where 0.25 was allowed and predicting no change gives 0.44. That supports a large change's direction, and not its size. The other quantities are unchecked. Measured with Sr alone, in other stacks: the most negative of five caps of unknown dose (Kirsch et al., Applied Physics Letters, 2008), whose shifts were 0.25 to 0.6 V in size (Sivasubramani et al., VLSI Symposium 2007).", "limits": "There is no silicon channel, gate metal or fixed charge, and the layer was put at the interface by hand. The potentials have no explicit long-range electrostatics. PET-MAD's energies favour large dipoles more than r²SCAN's do, so it probably exaggerates differences between layers. The slab's free faces can set its gap. The melt's height is fixed by an assumed volume for each oxide, which the added thickness mostly repeats.", "note": "This is one small glass. Its step scatters from glass to glass by 0.6 to 1.2 V, depending on the layer, so only the mean of many is a prediction. A state's shares are as the DFT code divides it among the atoms, and another division would give other shares.", "zero_of_the_shifts": "The blank only adds HfO₂ to HfO₂, which should shift nothing, yet its vacuum step lies 0.26 ± 0.05 V from that of the stack with no layer, for an unknown cause. So the zero of these shifts is unsure by about that much, and those from the blank were mostly more negative than the measured ones.", "threshold_shift_of_all_cells_V": {"mean": -0.465, "standard_error": 0.065, "cells": 127, "mean_from_the_stack_with_no_layer": -0.205}, "left_out_of_the_mean_because": "the gap was under 0.2 eV", "r2SCAN": {"vacuum_step_hafnia_less_silica_eV": -3.583, "slab_gap_eV": 0.031, "highest_filled_state_shares": {"Si": 0.05, "O": 0.95, "Hf": 0.0, "Ta": 0.0, "Sr": 0.0}, "lowest_empty_state_shares": {"Si": 0.0, "O": 0.38, "Hf": 0.23, "Ta": 0.39, "Sr": 0.01}, "threshold_shift_V": 1.788, "largest_force_left_eV_per_angstrom": 0.119, "dopants": {"Sr": {"effective_coordination_number": 5.28, "oxygen_bond_angstrom": 2.566, "share_of_its_oxygens_on_Si": 0.36, "share_of_its_oxygens_on_Hf": 0.45}, "Ta": {"effective_coordination_number": 4.86, "oxygen_bond_angstrom": 1.924, "share_of_its_oxygens_on_Si": 0.33, "share_of_its_oxygens_on_Hf": 0.42}}, "Si_O_Si_bridges": 43, "oxygens_on_one_Si": 10, "O_O_bonds": 0}, "structure_from_the_learned_potentials": {"cell_angstrom": [10.5, 10.5, 29.0], "elements": "Si O O Si O O Si O O O O O O O O O O O Si Si O Si O O O O Si Si O O Si O O Si Si O Si O Si Si O O O O Si Si O O O O O O O Si Si O O O Si Si Si O O Si O O O Si O O O Si O O O O Hf O O O O Hf O O O O Hf O O O O O O Hf O Hf O O Hf O O O O Hf Hf Hf Hf Hf O Hf Hf Hf Hf O Hf Hf Hf O Hf O O O O Hf O Hf O O O O O O O O O O Hf O O Hf O Hf O O O Ta O Ta O O O O O O Sr Ta O O Ta O O O Ta Sr O Ta O O O", "tags": "0010011010001101100100001001101110110010011110000110110111001001011101011112112111121122221212222122122211212111212211221112211122121222112221121111111111111111111111111", "positions_angstrom": [[9.808, 4.388, 5.843], [6.827, 3.411, 7.637], [9.29, 8.108, 12.025], [0.954, 9.727, 6.29], [6.502, 7.398, 5.294], [4.909, 7.519, 9.746], [2.973, 4.504, 8.933], [2.878, 5.903, 8.199], [8.67, 7.325, 9.651], [0.759, 0.532, 5.305], [5.803, 4.938, 5.846], [9.678, 7.114, 7.298], [4.004, 4.242, 12.596], [5.202, 10.076, 10.959], [9.866, 4.404, 7.458], [2.708, 8.194, 8.854], [0.57, 1.669, 10.078], [4.779, 7.23, 7.132], [6.358, 0.833, 6.278], [10.358, 0.291, 10.442], [8.28, 4.0, 5.449], [10.03, 7.358, 5.735], [0.396, 3.266, 5.35], [7.738, 0.859, 7.177], [5.926, 4.163, 10.354], [0.888, 8.255, 5.609], [6.811, 3.658, 6.04], [8.943, 8.404, 13.584], [3.028, 8.5, 11.397], [4.859, 0.7, 6.994], [9.678, 7.007, 10.895], [8.473, 9.922, 13.838], [1.216, 4.296, 12.225], [3.263, 0.778, 7.429], [5.804, 3.266, 8.936], [3.035, 5.027, 10.472], [3.914, 7.117, 8.475], [10.159, 9.804, 7.312], [5.986, 1.039, 10.996], [6.037, 6.415, 6.49], [4.265, 3.652, 8.456], [9.303, 2.952, 12.333], [5.961, 1.726, 9.513], [1.777, 3.453, 8.855], [2.686, 4.011, 11.682], [0.844, 1.93, 6.155], [7.196, 6.24, 7.648], [6.655, 10.052, 5.297], [10.175, 5.834, 5.168], [2.792, 2.497, 11.105], [0.78, 7.151, 10.563], [2.39, 1.992, 6.718], [0.936, 9.639, 10.143], [4.673, 8.51, 11.046], [7.415, 8.677, 5.692], [7.616, 7.422, 13.962], [9.474, 5.527, 11.564], [3.03, 1.004, 9.022], [9.21, 0.554, 7.824], [8.287, 7.394, 8.067], [2.047, 2.098, 9.712], [6.299, 2.237, 5.434], [8.869, 8.301, 5.047], [1.85, 8.335, 10.202], [10.222, 1.77, 7.355], [6.331, 4.92, 12.856], [10.088, 0.314, 12.027], [5.463, 3.853, 11.909], [7.6, 8.695, 7.334], [9.082, 0.261, 9.428], [2.43, 9.941, 6.958], [10.112, 4.346, 12.48], [7.972, 5.506, 18.305], [4.386, 1.732, 14.966], [6.274, 5.492, 20.246], [6.247, 8.987, 23.941], [6.326, 4.168, 18.467], [2.852, 7.915, 19.536], [2.748, 8.99, 23.943], [10.027, 2.643, 19.827], [8.094, 8.152, 18.094], [9.732, 9.309, 18.721], [2.592, 2.691, 19.739], [4.493, 6.584, 21.939], [2.368, 0.056, 16.118], [6.039, 6.068, 15.606], [4.491, 2.587, 23.515], [9.745, 6.548, 23.9], [0.995, 9.309, 22.13], [2.745, 3.735, 23.953], [0.725, 8.033, 18.124], [6.242, 1.294, 23.886], [1.872, 2.729, 14.639], [2.745, 10.424, 22.41], [0.987, 1.339, 21.93], [6.247, 10.425, 22.413], [4.491, 1.334, 21.93], [3.809, 2.429, 17.593], [9.746, 10.429, 22.416], [9.747, 8.992, 23.948], [9.69, 5.468, 20.278], [4.496, 9.307, 22.124], [7.995, 1.338, 21.934], [4.497, 7.841, 23.52], [1.07, 1.374, 19.879], [8.079, 1.438, 19.84], [0.992, 2.587, 23.52], [2.727, 4.216, 18.323], [6.24, 3.735, 23.943], [1.041, 6.766, 19.778], [7.945, 6.882, 19.842], [9.625, 4.214, 18.656], [7.998, 7.841, 23.521], [6.248, 8.078, 20.004], [6.243, 5.175, 22.419], [2.744, 5.176, 22.426], [4.598, 6.809, 19.773], [4.565, 5.322, 18.249], [0.996, 7.843, 23.525], [9.743, 1.296, 23.891], [5.124, 7.703, 17.78], [2.693, 0.15, 20.328], [8.148, 0.126, 18.36], [9.745, 5.178, 22.426], [7.998, 6.587, 21.938], [2.52, 9.274, 18.001], [9.739, 0.161, 20.326], [5.622, 2.854, 19.709], [7.996, 4.061, 22.133], [7.999, 9.31, 22.128], [2.807, 5.456, 20.185], [2.745, 6.548, 23.896], [6.255, 0.302, 20.105], [2.741, 1.293, 23.881], [0.994, 4.062, 22.138], [6.248, 6.545, 23.891], [6.315, 9.463, 18.355], [1.314, 2.87, 17.07], [4.49, 4.058, 22.128], [7.993, 2.589, 23.52], [9.742, 3.738, 23.952], [4.319, 1.356, 19.71], [9.585, 4.216, 16.628], [0.991, 6.59, 21.942], [6.272, 0.085, 16.559], [0.145, 3.274, 15.356], [4.146, 7.052, 14.415], [2.797, 1.844, 16.058], [5.467, 2.228, 12.018], [10.127, 7.96, 14.576], [0.957, 5.217, 18.438], [3.017, 5.166, 16.409], [7.468, 0.811, 11.619], [0.908, 0.067, 18.33], [1.974, 8.576, 14.323], [6.116, 1.701, 15.662], [9.73, 7.956, 20.173], [4.334, 10.254, 18.392], [8.685, 1.191, 13.031], [6.29, 3.272, 16.629], [2.895, 7.98, 16.484], [7.198, 1.828, 14.189], [4.224, 6.583, 16.365], [8.659, 6.452, 16.058], [10.099, 4.66, 14.11], [5.919, 6.574, 13.703], [9.742, 1.811, 14.785], [5.454, 7.748, 12.259], [7.964, 2.98, 18.628]]}, "structure_after_r2SCAN": {"cell_angstrom": [10.5, 10.5, 29.0], "elements": "Si O O Si O O Si O O O O O O O O O O O Si Si O Si O O O O Si Si O O Si O O Si Si O Si O Si Si O O O O Si Si O O O O O O O Si Si O O O Si Si Si O O Si O O O Si O O O Si O O O O Hf O O O O Hf O O O O Hf O O O O O O Hf O Hf O O Hf O O O O Hf Hf Hf Hf Hf O Hf Hf Hf Hf O Hf Hf Hf O Hf O O O O Hf O Hf O O O O O O O O O O Hf O O Hf O Hf O O O Ta O Ta O O O O O O Sr Ta O O Ta O O O Ta Sr O Ta O O O", "tags": "0010011010001101100100001001101110110010011110000110110111001001011101011112112111121122221212222122122211212111212211221112211122121222112221121111111111111111111111111", "positions_angstrom": [[9.808, 4.388, 5.843], [6.827, 3.411, 7.637], [9.304, 7.97, 12.041], [0.954, 9.727, 6.29], [6.502, 7.398, 5.294], [4.891, 7.493, 9.758], [2.965, 4.497, 8.918], [2.878, 5.903, 8.199], [8.651, 7.323, 9.656], [0.759, 0.532, 5.305], [5.803, 4.938, 5.846], [9.678, 7.114, 7.298], [4.019, 4.216, 12.58], [5.124, 10.045, 10.94], [9.866, 4.404, 7.458], [2.71, 8.195, 8.839], [0.603, 1.632, 10.143], [4.779, 7.23, 7.132], [6.358, 0.833, 6.278], [10.358, 0.255, 10.413], [8.28, 4.0, 5.449], [10.03, 7.358, 5.735], [0.396, 3.266, 5.35], [7.738, 0.859, 7.177], [5.933, 4.119, 10.329], [0.888, 8.255, 5.609], [6.811, 3.658, 6.04], [8.863, 8.283, 13.564], [2.973, 8.451, 11.388], [4.859, 0.7, 6.994], [9.671, 6.924, 10.85], [8.406, 9.809, 13.775], [1.207, 4.216, 12.176], [3.263, 0.778, 7.429], [5.801, 3.244, 8.905], [3.044, 5.016, 10.468], [3.914, 7.117, 8.475], [10.159, 9.804, 7.312], [5.927, 0.992, 10.938], [6.037, 6.415, 6.49], [4.265, 3.652, 8.456], [9.264, 2.841, 12.255], [5.919, 1.695, 9.474], [1.775, 3.437, 8.881], [2.698, 3.977, 11.656], [0.844, 1.93, 6.155], [7.196, 6.24, 7.648], [6.655, 10.052, 5.297], [10.175, 5.834, 5.168], [2.836, 2.469, 11.092], [0.774, 7.095, 10.538], [2.39, 1.992, 6.718], [0.906, 9.589, 10.096], [4.618, 8.48, 11.042], [7.415, 8.677, 5.692], [7.527, 7.315, 13.914], [9.468, 5.423, 11.47], [3.03, 0.982, 9.023], [9.21, 0.554, 7.824], [8.287, 7.394, 8.067], [2.057, 2.077, 9.712], [6.299, 2.237, 5.434], [8.869, 8.301, 5.047], [1.82, 8.293, 10.164], [10.222, 1.77, 7.355], [6.369, 4.82, 12.799], [10.055, 0.208, 11.996], [5.464, 3.788, 11.862], [7.6, 8.695, 7.334], [9.075, 0.265, 9.426], [2.43, 9.941, 6.958], [10.089, 4.231, 12.369], [7.791, 5.216, 18.134], [4.252, 1.464, 14.801], [6.092, 5.169, 20.071], [6.048, 8.713, 23.744], [6.197, 3.864, 18.305], [2.656, 7.631, 19.364], [2.549, 8.716, 23.746], [9.828, 2.386, 19.668], [7.895, 7.874, 17.925], [9.522, 9.067, 18.55], [2.436, 2.411, 19.569], [4.294, 6.31, 21.741], [2.238, -0.22, 15.962], [5.919, 5.906, 15.503], [4.292, 2.312, 23.317], [9.546, 6.274, 23.702], [0.796, 9.035, 21.932], [2.546, 3.461, 23.755], [0.52, 7.766, 17.965], [6.043, 1.02, 23.688], [1.793, 2.494, 14.521], [2.546, 10.15, 22.212], [0.788, 1.064, 21.732], [6.048, 10.151, 22.215], [4.292, 1.06, 21.732], [3.717, 2.09, 17.486], [9.547, 10.154, 22.218], [9.548, 8.718, 23.75], [9.498, 5.203, 20.1], [4.297, 9.033, 21.926], [7.796, 1.064, 21.736], [4.298, 7.566, 23.322], [0.867, 1.117, 19.677], [7.781, 1.212, 19.624], [0.793, 2.312, 23.322], [2.55, 3.948, 18.161], [6.041, 3.461, 23.745], [0.854, 6.514, 19.593], [7.758, 6.61, 19.656], [9.46, 3.947, 18.489], [7.799, 7.567, 23.323], [6.057, 7.758, 19.844], [6.044, 4.901, 22.221], [2.545, 4.902, 22.228], [4.402, 6.513, 19.578], [4.412, 4.979, 18.111], [0.797, 7.568, 23.327], [9.544, 1.022, 23.693], [4.922, 7.4, 17.641], [2.498, -0.115, 20.131], [7.918, -0.144, 18.206], [9.546, 4.904, 22.229], [7.799, 6.312, 21.74], [2.307, 8.986, 17.807], [9.53, -0.092, 20.136], [5.72, 2.375, 19.533], [7.797, 3.786, 21.935], [7.8, 9.035, 21.93], [2.622, 5.178, 20.019], [2.546, 6.273, 23.698], [6.04, -0.076, 19.956], [2.542, 1.019, 23.683], [0.795, 3.788, 21.94], [6.049, 6.271, 23.693], [6.112, 9.165, 18.192], [1.215, 2.602, 16.954], [4.291, 3.784, 21.93], [7.794, 2.315, 23.322], [9.543, 3.463, 23.754], [4.139, 1.056, 19.493], [9.517, 4.023, 16.48], [0.792, 6.315, 21.744], [6.082, -0.13, 16.44], [0.085, 3.105, 15.213], [4.009, 6.809, 14.298], [2.69, 1.56, 15.918], [5.441, 2.17, 11.985], [10.011, 7.827, 14.592], [0.79, 4.963, 18.277], [2.869, 4.819, 16.238], [7.409, 0.717, 11.545], [0.699, -0.197, 18.137], [1.873, 8.315, 14.118], [5.969, 1.482, 15.53], [9.525, 7.698, 19.998], [4.136, 9.933, 18.233], [8.625, 1.068, 12.945], [6.048, 3.092, 16.446], [2.688, 7.664, 16.338], [7.105, 1.656, 14.117], [4.045, 6.281, 16.204], [8.572, 6.23, 15.92], [10.067, 4.531, 14.009], [5.839, 6.444, 13.622], [9.648, 1.659, 14.69], [5.376, 7.725, 12.27], [7.856, 2.683, 18.294]]}, "run_times": ["melt and quench of 2 cells with the learned potential PET-MAD, 64 runs (169 atoms): 2,132 to 3,980 s each on 4 vCPUs (AMD EPYC, Intel Xeon).", "r²SCAN relaxation, 128 runs (169 atoms): 130 to 752 s each on 16 vCPUs (AMD EPYC, Intel Xeon).", "HSE06 single point, 4 runs (169 atoms): 419 to 652 s each on 16 vCPUs (AMD EPYC)."]}